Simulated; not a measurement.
{"formula": "SrCuAu4In2", "space_group": "R-3m", "property": "Mössbauer parameters", "of": {"nucleus": "197Au"}, "method": {"name": "r²SCAN", "program": "dft", "known_error": "Those of linear gold(I) were 11 to 38% too small, and those of square-planar gold(III) up to 1.9 mm/s off, most of all where the measured one is near zero."}, "notes": ["Spin–orbit coupling is left out, which can move the gradients at and beside Au and In. In our tests it moved some heavy elements' by next to nothing, and Bi's in Bi₂Se₃ by over half.", "The line was fitted to shifts from −1.47 to +2.45 mm/s, so one outside that range may be further off."], "values": {"sites": {"Au1": {"isomer_shift_mm_per_s": null, "quadrupole_splitting_mm_per_s": 0.87, "Vzz_1e21_V_per_m2": 8.21, "asymmetry": 0, "Vzz_axis": "along c (towards a neighbouring In)"}, "Au2": {"isomer_shift_mm_per_s": null, "quadrupole_splitting_mm_per_s": 0.65, "Vzz_1e21_V_per_m2": 6.14, "asymmetry": 0, "Vzz_axis": "along c (towards a neighbouring Cu)"}}}, "structure": {"cell": {"a": 4.575, "c": 28.304}, "sites": [["Sr", "3a", 0, 0, 0], ["Cu", "3b", 0, 0, 0.5], ["Au", "6c", 0, 0, 0.14], ["Au", "6c", 0, 0, 0.4029], ["In", "6c", 0, 0, 0.2401]], "relaxed_in": "r²SCAN", "starting_structure": "a calculated one from the Alexandria database"}, "ground_state": {"method": "r²SCAN", "program": "dft", "energy_above_hull_meV_per_atom": 81, "magnetic_order": "none"}, "notes_on_the_results": {"notes": ["The parameters are for atoms at rest. Velocities are for the γ ray of 77.3 keV. The splitting has the sign of eQVzz, for the ground level's tabulated quadrupole moment Q of +547 mb (Stone, IAEA, INDC(NDS)-0833, 2021). A site's number counts its element's sites in the structure's order.", "At Au1 the isomer shift comes out as +1.74 mm/s.", "At Au2 the isomer shift comes out as +5.37 mm/s.", "By Löwdin's projections in the DFT code, Au1's d orbitals hold 9.71 electrons, and dxy + dx²−y² − (dxz + dyz)/2 − dz² is +0.01, with z along the axis of Vzz; Au2's d orbitals hold 9.68 electrons, and dxy + dx²−y² − (dxz + dyz)/2 − dz² is −0.05, with z along the axis of Vzz. These counts move charge from anions to cations, so they compare only between sites with like neighbours, and to about 0.03 electron. A positive imbalance makes Vzz more positive, but uneven p orbitals, which aren't counted, often outweigh it.", "The isomer shift is against a source in Pt, from the density at the nucleus by a straight line that is fitted to the measured shifts of 12 sites. It misses those by nearly a fifth of their range, so the shift isn't given as a value."]}, "run_times": {"this_property": ["r²SCAN single point with electric field gradients (8 atoms, 2,700 k-points): 2.8 min on 4 vCPUs (Intel Xeon).", "r²SCAN single point with electric field gradients on a coarser k-mesh as a check (8 atoms, 1,323 k-points): 33 s on 4 vCPUs (Intel Xeon).", "r²SCAN single point (8 atoms, 578 k-points): 54 s on 4 vCPUs (Intel Xeon).", "Together these used 17 vCPU-minutes."]}}